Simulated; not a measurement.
{"formula": "RbV2(PO4)3", "space_group": "C2", "property": "orbital make-up of the electronic states", "method": {"name": "r²SCAN+U (U = 1 eV on V), with Löwdin's projections of the states", "program": "our DFT code", "known_error": "In our tests on eleven compounds of Cr to Ni, VASP's U, which acts on other orbitals than our DFT code's, gave the d states 1 to 9 points more of the valence edge, in one made the lowest empty state another band's, and moved the d states' centre up by up to 0.4 eV and the anion's p down by up to 0.6 in the five where those were compared, while another choice of orbitals often changes a share by 10 to 60% of itself."}, "notes": ["Our DFT code projects the states on free atoms' orbitals, made orthogonal by Löwdin's method, and our own script averages over energy, so counts and shares are approximate.", "A shell's centre is the mean energy of the middle 80% of its filled states, over all its element's atoms, and its marks are the means around their 10% and 90% points. Its count includes its share of the bonds, so a formally empty shell has one too.", "What a shell has below the lowest energy that is counted, as in the 2s bands of N, O and F, is left out, so its count can be short.", "Energies are from the valence-band top, and states are counted down to −12 eV, or −17 for Rb 4p. A shell may have gaps between its marks, so its centre is a mean and needn't be a level. Weight in a distant band can pull a mark far out, and the centre too.", "The U lowers the filled states of the shell that it acts on and raises the empty ones, so these figures depend on its size.", "The shares of the highest filled and the lowest empty state are means over any states that are degenerate with them. Those within 0.3 eV can differ, since a flatter band nearby can outweigh that state.", "The rest of the states lies in shells that aren't named, such as most elements' outer s, or in no orbital, as between the atoms. Most metals' empty p shells aren't projected on, so their neighbours' counts and shares take in part of that weight.", "These states are calculated without spin–orbit coupling, which would split Rb 4p.", "The remaining notes are on the crystal's structure and ground state.", "r²SCAN+U can choose the wrong magnetic order, or give one to a crystal that really has none.", "A U can give moments to a compound with one d electron that really has none, as it does the metal SrVO₃, and VO₂, whose ions really pair.", "With a U, an order of the d orbitals can distort a crystal far more than it really does."], "caution": "The crystal's structure or ground state is in some doubt; see the notes after the results.", "structure": {"cell": {"a": 14.269, "b": 8.288, "c": 9.157, "beta": 121.45}, "sites": [["Rb", "4c", 0.2449, 0, 0.2501], ["V", "4c", 0.0995, 0.492, 0.2953], ["V", "4c", 0.0986, 0.9896, 0.7954], ["P", "2a", 0, 0.772, 0], ["P", "2b", 0, 0.7127, 0.5], ["P", "4c", 0.1395, 0.353, 0.0002], ["P", "4c", 0.1397, 0.1318, 0.5022], ["O", "4c", 0.049, 0.4525, 0.847], ["O", "4c", 0.0593, 0.0284, 0.3514], ["O", "4c", 0.0609, 0.8798, 0.9378], ["O", "4c", 0.0651, 0.6093, 0.446], ["O", "4c", 0.0858, 0.8114, 0.6558], ["O", "4c", 0.0877, 0.6748, 0.1499], ["O", "4c", 0.1225, 0.1263, 0.6555], ["O", "4c", 0.1267, 0.3504, 0.1563], ["O", "4c", 0.1319, 0.1797, 0.9425], ["O", "4c", 0.1332, 0.308, 0.452], ["O", "4c", 0.2454, 0.5602, 0.4344], ["O", "4c", 0.2482, 0.4326, 0.0478]], "relaxed_in": "r²SCAN+U (U = 1 eV on V)", "starting_structure": "a guess, made by putting other elements into another crystal's structure, and relaxing or resizing it with learned potentials"}, "values": {"filled_shells": {"Rb 4p": {"electrons_per_atom": 6.0, "centre_eV": -8.98, "lower_mark_eV": -9.2, "upper_mark_eV": -8.1}, "V 3d": {"electrons_per_atom": 2.9, "centre_eV": -3.79, "lower_mark_eV": -7.8, "upper_mark_eV": -0.2}, "P 3p": {"electrons_per_atom": 1.0, "centre_eV": -6.13, "lower_mark_eV": -7.5, "upper_mark_eV": -3.2}, "O 2p": {"electrons_per_atom": 5.0, "centre_eV": -3.89, "lower_mark_eV": -7.6, "upper_mark_eV": -1.5}}, "shares_within_0.3_eV_of_the_valence_band_top_percent": {"V 3d": 61, "O 2p": 35, "P 3p": 1, "the rest": 3}, "shares_within_0.3_eV_of_the_conduction_band_bottom_percent": {"V 3d": 76, "O 2p": 19, "P 3p": 2, "the rest": 3}, "shares_of_the_highest_filled_state_percent": {"V 3d": 58, "O 2p": 39, "P 3p": 1, "the rest": 2}, "shares_of_the_lowest_empty_state_percent": {"V 3d": 78, "O 2p": 16, "P 3p": 2, "the rest": 3}, "other_spins_edge_below_the_valence_band_top_eV": 0.98, "other_spins_edge_above_the_conduction_band_bottom_eV": 0.86, "top_and_bottom_have_opposite_spins": false}, "ground_state": {"method": "r²SCAN+U", "program": "our DFT code", "energy_above_hull_meV_per_atom": 7, "magnetic_order": "ferromagnetic"}, "notes_on_the_results": {"notes": ["The highest energy at which Rb 4p holds most of the states is −8.86 eV, with no empty range between that and the next filled states.", "The remaining notes are on the crystal's structure and ground state.", "The crystal's relaxation began in space group R-3c with 36 atoms in the primitive cell, and didn't keep that symmetry.", "The electrons with a U may settle in several states, and this is the lowest that a search found in this cell."]}, "run_times": {"this_property": ["Our DFT code, r²SCAN+U single point with density of states (36 atoms, 4×4×4 k-mesh, 9×9×9 k-mesh for the density of states, spin-polarised): 14 min on 16 vCPUs (Intel Xeon)."]}}